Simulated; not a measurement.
{"formula": "GdRh2B2C", "space_group": "I4/mmm", "property": "core-level shift in X-ray photoemission", "of": {"line": "C 1s", "reference": "graphite, in space group 194"}, "method": {"name": "r²SCAN without spin–orbit coupling, with a core electron lifted to the Fermi level on one atom in a supercell of 54 atoms, and the valence electrons relaxed (ΔSCF). Our own script subtracts the reference crystal's result", "program": "VASP 6.6.1", "known_error": "Our only tests on magnets were ten lines of Fe, Co, Ni, NiO, Co₃Sn₂S₂, CuBi₂O₄ and VN (to which r²SCAN gives moments), of which divalent Cu's lay 1.5 eV below the measured one, and the others from 0.7 below to 0.4 above, while in ionic oxides without moments most lines were about 1 eV too high."}, "notes": ["The f states of Gd are treated as ordinary bands, without spin–orbit coupling or a correction for their correlation. If they lie at the Fermi level, both the hole's screening and the energy, which is counted from there, are less sure than usual.", "A positive shift is a higher binding energy than the reference's. The initial-state part is from the level's depth in the ground state, and the screening part is positive where the hole is screened less well than in the reference. Satellites, vibrations and surfaces are left out.", "The level's depth is from the crystal's own cell, and the screening part from two runs of the supercell with the same settings, with the hole and without. There the hole's atom is a species of its own, and the others may have softer PAW files.", "The reference was calculated at its measured structure.", "The remaining notes are on the crystal's structure and ground state.", "r²SCAN can choose the wrong magnetic order in a metal."], "caution": "The crystal's structure or ground state is in some doubt; see the notes after the results.", "values": {"binding_energy_from_the_fermi_level_eV": 281.49, "binding_energy_shift_eV": -2.91, "initial_state_part_eV": -1.56, "screening_part_eV": -1.34, "counted_from": "the Fermi level", "reference_counted_from": "the Fermi level"}, "structure": {"cell": {"a": 3.79, "c": 10.323}, "sites": [["Gd", "2a", 0, 0, 0], ["Rh", "4d", 0, 0.5, 0.25], ["B", "4e", 0, 0, 0.3552], ["C", "2b", 0, 0, 0.5]], "relaxed_in": "r²SCAN", "starting_structure": "a calculated one from the Materials Project"}, "ground_state": {"method": "r²SCAN", "program": "our DFT code", "energy_above_hull_meV_per_atom": 0, "magnetic_order": "ferromagnetic", "kind_of_order_is_decided_in_this_method": false}, "notes_on_the_results": {"notes": ["The spins were started in the crystal's ferromagnetic order. The reference, graphite, is calculated with no moments allowed, so any shift includes what the moments themselves do.", "The remaining notes are on the crystal's structure and ground state.", "The magnetic order is undecided, since the lowest states are too close to rank with confidence."]}, "run_times": {"this_property": ["VASP, r²SCAN ground state with its core levels, 2 runs: 23 s (4 atoms, 7,290 k-points) and 1.8 min (6 atoms, 1,200 k-points, spin-polarised) on 16 vCPUs (AMD EPYC).", "VASP, r²SCAN ΔSCF core-level binding energy from a ground state and a core-hole run, 2 runs: 6.3 min (96 atoms, 48 k-points) and 31 min (54 atoms, 32 k-points, spin-polarised) on 16 vCPUs (AMD EPYC).", "Together these used 10 vCPU-hours.", "Its runs, timed or not, include those on its reference."]}}